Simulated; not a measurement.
{"formula": "Lu5Co4Ge10", "space_group": "P4/mbm", "property": "relaxed structure and formation energy", "method": {"name": "r²SCAN", "program": "dft", "known_error": "On alloys and other crystals with few anions or none in our tests, it missed measured formation enthalpies by 0.05 eV per atom and volumes by 1.5% on average. Its competing phases and elements may have used any of our builds. Put on one zero, their energies agreed within 0.13 meV per atom in nine of ten, but about one magnetic run in fifty ended in another state."}, "notes": ["A learned potential took the relaxation's first steps, and DFT finished it. No distortion of lower symmetry was looked for, except any that an order of spins or orbitals brings, so the crystal may be unstable against one.", "The hull is built from a list of measured and predicted phases of these elements, in the same method. Most of those were relaxed by a learned potential and then loosely by DFT, which in a few left the potential's cell as it was.", "In our tests the cohesive energies of 22 transition metals missed by 0.4 eV per atom on average, and a compound carries its elements' errors in proportion.", "The states at the Fermi level are averaged over about 0.1 eV.", "A label such as Lu1 counts that element's sites, in the structure's order.", "The formation energy is relative to hcp Lu (ferromagnetic in r²SCAN, unlike the real metal; the moments lower that metal by about 25 meV per Lu atom), ferromagnetic fcc Co (lower in r²SCAN than its usual form) and diamond Ge.", "Our list of phases has no other structure of this formula, so none was compared.", "r²SCAN puts the magnetic metals Cr, Fe and Co too low in energy beside many of their compounds, so one that has been made can seem unstable, most of all where that element is among its competing phases. In our tests, the formation energies of CoSb, Co₂P, Zr₂Co, HfCo₂, FeGe, FeSi and Cr₃Si lay about 0.1 to 0.2 eV per atom above measured ones, but those of Pt's alloys with Cr or Fe (CrPt₃, FePt, FePt₃ and Fe₃Pt) lay about as far below."], "structure": {"cell": {"a": 12.535, "c": 4.103}, "sites": [["Lu", "2a", 0, 0, 0], ["Lu", "4h", 0.1106, 0.6106, 0.5], ["Lu", "4h", 0.3234, 0.8234, 0.5], ["Co", "8i", 0.0253, 0.2446, 0], ["Ge", "4g", 0.4303, 0.9303, 0], ["Ge", "8i", 0.1554, 0.8002, 0], ["Ge", "8j", 0.0061, 0.165, 0.5]], "relaxed_in": "r²SCAN", "before_relaxation": {"source": "a calculated one from the Materials Project", "space_group": "P4/mbm", "cell": {"a": 12.655, "c": 4.098}, "sites": [["Lu", "2a", 0, 0, 0], ["Lu", "4h", 0.114, 0.614, 0.5], ["Lu", "4h", 0.3253, 0.8253, 0.5], ["Co", "8i", 0.022, 0.2466, 0], ["Ge", "4g", 0.4318, 0.9318, 0], ["Ge", "8i", 0.1578, 0.8035, 0], ["Ge", "8j", 0.0073, 0.1632, 0.5]]}}, "values": {"formation_energy_eV_per_atom": -0.581, "energy_above_hull_meV_per_atom": 0, "cohesive_energy_eV_per_atom": 4.76, "band_gap_eV": 0.0, "states_at_fermi_level_per_eV_per_atom": 0.43, "unenhanced_sommerfeld_coefficient_mJ_per_K2_per_mol_of_atoms": 1.02, "density_g_per_cm3": 9.46, "volume_Å3_per_atom": 16.96, "magnetic_order": "none", "dimensions_of_bonding": 3, "is_polar": false, "nearest_neighbours_Å": {"Co–Ge": 2.29, "Lu–Ge": 2.79}, "neighbours": {"Lu1": "12 Ge (8 at 2.91 and 4 at 3.17 Å) and 4 Co at 3.08 Å", "Lu2": "10 Ge (4 at 3.09, 2 at 3.17 and 4 at 3.19 Å) and 4 Co at 3.23 Å", "Lu3": "8 Ge (2 at 2.79, 2 at 2.92 and 4 at 2.95 Å) and 4 Co at 2.96 Å", "Co": "5 Ge at 2.29 to 2.46 Å and 5 Lu (2 at 2.96, 1 at 3.08 and 2 at 3.23 Å)", "Ge1": "2 Co at 2.39 Å, 1 Ge at 2.47 Å and 6 Lu (2 at 2.79 and 4 at 3.09 Å)", "Ge2": "2 Co at 2.33 and 2.46 Å, 1 Ge at 2.57 Å and 5 Lu (2 at 2.95, 1 at 3.17 and 2 at 3.19 Å) [4 more Ge at 2.91 to 3.18 Å]", "Ge3": "2 Co at 2.29 Å (127° apart), 4 Lu (2 at 2.91, 1 at 2.92 and 1 at 3.17 Å) and 6 Ge (2 at 2.91, 2 at 2.93 and 2 at 3.18 Å)"}, "shortest_distances_of_other_pairs_Å": {"Lu–Lu": 3.69}, "lowest_mixture_of_other_formulas": [{"formula": "LuCoGe2", "space_group": "Immm", "share_of_atoms": 0.842, "formation_energy_eV_per_atom": -0.554, "structure_is_by_analogy": true}, {"formula": "Lu3Ge4", "space_group": "Cmcm", "share_of_atoms": 0.123, "formation_energy_eV_per_atom": -0.763, "structure_is_from": "the Materials Project"}, {"formula": "Ge", "share_of_atoms": 0.035}], "energy_above_that_mixture_meV_per_atom": -21}, "notes_on_the_results": {"notes": ["The relaxed crystal is itself among the listed phases, one from the Materials Project, and the Materials Project or the COD lists a sample in its space group.", "No lower state came from starting with parallel or opposed spins."]}, "run_times": {"relaxation_and_ground_state": ["The learned potential PET-OMat, first guess at the structure, which DFT may not use (38 atoms): 9 s on 4 vCPUs (AMD EPYC).", "r²SCAN single point, 2 runs (38 atoms): 56 s (48 k-points, light settings) and 90 s (16 k-points, spin-polarised) on 4 vCPUs (Intel Xeon).", "r²SCAN single point, 10 runs: from 25 s (38 atoms, 81 k-points, light settings) to 72 s (38 atoms, 81 k-points, spin-polarised, light settings) on 16 vCPUs, summing to 8.4 min.", "r²SCAN relaxation (38 atoms, 81 k-points, 5 steps): 21 s on 16 vCPUs (AMD EPYC).", "r²SCAN single point with band energies (38 atoms, 80 k-points, bands at 64 k-points): 73 s on 16 vCPUs (Intel Xeon).", "Together these used 2.8 vCPU-hours."]}}